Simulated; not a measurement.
{"formula": "LiGaO2", "space_group": "Pna2_1", "property": "band gap under pressure", "method": {"name": "r²SCAN, from cells of slightly less and more volume with the shape and atoms relaxed, at 0 K", "program": "our DFT code", "known_error": "In our tests of r²SCAN on nine mostly stiff crystals without moments, the gap's dE/d ln V was on average 1.0 eV from the measured one and its dE/dP 7 meV per GPa, though a soft crystal's error per GPa can be many times that."}, "notes": ["The remaining notes are on the crystal's structure and ground state.", "The gap in r²SCAN is typically 20 to 30% too narrow, by our tests."], "caution": "The crystal's structure or ground state is in some doubt; see the notes after the results.", "values": {"gap_slope_with_pressure_meV_per_GPa": 29.1, "gap_slope_with_log_volume_eV": -2.76, "least_direct_gap_slope_with_log_volume_eV": -2.76, "hydrostatic_bulk_modulus_GPa": 94.8}, "structure": {"cell": {"a": 5.395, "b": 6.351, "c": 5.008}, "sites": [["Li", "4a", 0.0821, 0.1244, 0], ["Ga", "4a", 0.0827, 0.6261, -0.0043], ["O", "4a", 0.0699, 0.6133, 0.6259], ["O", "4a", 0.0912, 0.1375, 0.6052]], "relaxed_in": "r²SCAN", "starting_structure": "a measured one from the Crystallography Open Database"}, "ground_state": {"method": "r²SCAN", "program": "our DFT code", "energy_above_hull_meV_per_atom": 0, "band_gap_eV": 3.97, "magnetic_order": "none"}, "notes_on_the_results": {"notes": ["With 2% less and more volume (steps of 0.02 in ln V), and the shape and atoms relaxed, the pressure changes by +1.98 and −1.82 GPa, which is a bulk modulus of 94.8 GPa. Each 1% of volume changes a by 0.26%, b by 0.39% and c by 0.35%.", "The r²SCAN gap changes by +55 meV when squeezed and by −55 meV when stretched, so dE/d ln V is −2.76 eV and dE/dP is 29.1 meV per GPa.", "The gap stays direct, so the least direct gap has nearly the same slope.", "The remaining notes are on the crystal's structure and ground state.", "Only estimates put some other structures of this formula higher, so one may still be lower. They rest partly on a stored DFT result in ABINIT's r²SCAN, shifted by a fit to the scale of our DFT code's r²SCAN, and partly on a structure that a learned potential relaxed, and DFT didn't."]}, "run_times": {"this_property": ["Our DFT code, r²SCAN relaxation in a fixed cell, 6 runs (16 atoms, 240 k-points): from 13 s (2 steps) to 22 s (4 steps) on 16 vCPUs (AMD EPYC), summing to 99 s.", "Our DFT code, r²SCAN single point with band energies, 3 runs (16 atoms, bands at 57 k-points): from 15 s (54 k-points) to 20 s (72 k-points) on 4 vCPUs (AMD EPYC), summing to 51 s.", "Together these used 30 vCPU-minutes."]}}